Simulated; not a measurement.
{"formula": "Ba2MgCu3As4", "space_group": "P-4m2", "property": "electric field gradients and quadrupole couplings", "method": {"name": "r²SCAN", "program": "dft", "known_error": "In our tests on 74 crystals, 83 quadrupole couplings of various elements lay typically 10% from the measured ones, and within 25% four times in five, though small ones can be far off."}, "notes": ["The gradients are for atoms at rest. Vzz is the tensor's principal value of largest size. A coupling is the size of eQVzz/h, for the isotope's tabulated quadrupole moment Q (Stone, IAEA, INDC(NDS)-0833, 2021). A site's number counts its element's sites in the structure's order."], "caution": "Some of these results are doubtful; see the notes after them.", "structure": {"cell": {"a": 4.47, "c": 10.49}, "sites": [["Ba", "2g", 0, 0.5, 0.2591], ["Mg", "1a", 0, 0, 0], ["Cu", "1b", 0.5, 0.5, 0], ["Cu", "2g", 0, 0.5, 0.6106], ["As", "1c", 0.5, 0.5, 0.5], ["As", "1d", 0, 0, 0.5], ["As", "2g", 0, 0.5, 0.8608]], "relaxed_in": "r²SCAN", "starting_structure": "a calculated one from the Alexandria database"}, "values": {"sites": {"Ba": {"Vzz_1e21_V_per_m2": 3.38, "asymmetry": 0.49, "isotope": "137Ba", "quadrupole_coupling_size_MHz": 19.3, "highest_NQR_line_MHz": 10.0}, "Mg": {"Vzz_1e21_V_per_m2": 0.11, "asymmetry": 0.0, "isotope": "25Mg", "quadrupole_coupling_size_MHz": 0.548, "highest_NQR_line_MHz": 0.164}, "Cu1": {"Vzz_1e21_V_per_m2": 0.13, "asymmetry": 0.0, "Vzz_axis": "along c", "isotope": "63Cu", "quadrupole_coupling_size_MHz": 0.716, "highest_NQR_line_MHz": 0.358}, "Cu2": {"Vzz_1e21_V_per_m2": -1.41, "asymmetry": 0.08, "Vzz_axis": "along c (towards a neighbouring As)", "isotope": "63Cu", "quadrupole_coupling_size_MHz": 7.48, "highest_NQR_line_MHz": 3.75}, "As1": {"Vzz_1e21_V_per_m2": -22.0, "asymmetry": 0.0, "isotope": "75As", "quadrupole_coupling_size_MHz": 165, "highest_NQR_line_MHz": 82.6}, "As2": {"Vzz_1e21_V_per_m2": -21.9, "asymmetry": 0.0, "isotope": "75As", "quadrupole_coupling_size_MHz": 165, "highest_NQR_line_MHz": 82.3}, "As3": {"Vzz_1e21_V_per_m2": -6.88, "asymmetry": 0.61, "isotope": "75As", "quadrupole_coupling_size_MHz": 51.7, "highest_NQR_line_MHz": 27.4}}}, "ground_state": {"method": "r²SCAN", "program": "dft", "energy_above_hull_meV_per_atom": 30, "magnetic_order": "none"}, "notes_on_the_results": {"notes": ["At Cu1, a coarser mesh of k-points changes the gradient by 7%.", "By Löwdin's projections, Cu1's d orbitals hold 9.81 electrons, and dxy + dx²−y² − (dxz + dyz)/2 − dz² is 0.00, with z along the axis of Vzz; Cu2's d orbitals hold 9.71 electrons, and dxy + dx²−y² − (dxz + dyz)/2 − dz² is −0.05, with z along the axis of Vzz. These counts move charge from anions to cations, so they compare only between sites with like neighbours, and to about 0.03 electron. A positive imbalance makes Vzz more positive, but uneven p orbitals, which aren't counted, often outweigh it.", "At Ba, Mg, As1, As2 and As3, a coarser mesh of k-points may change the gradient by up to a quarter, or by 0.04 × 10²¹ V/m² where it is small."]}, "run_times": {"this_property": ["r²SCAN single point with electric field gradients (10 atoms, 1,960 k-points): 38 s on 16 vCPUs (AMD EPYC).", "r²SCAN single point with electric field gradients (10 atoms, 864 k-points): 66 s on 4 vCPUs (AMD EPYC).", "r²SCAN single point (10 atoms, 432 k-points): 46 s on 4 vCPUs (AMD EPYC).", "Together these used 18 vCPU-minutes."]}}